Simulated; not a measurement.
{"series": "Ions by the loss of L from MoCl4L2 (L neutral), in the gas", "what_changes": "the ligand L", "about": "These values are gathered from the members' own records, and the series may have further members that aren't given here. A pair of members is compared in the methods that have both. The methods disagree on it if two put it in opposite orders, each by more than any stated margin, and it's otherwise too close to tell if one is within that margin. Signs are counted likewise. A percentage is null where the mean size is within the margin. Agreement between methods doesn't show that they're right.", "quantities": [{"quantity": "the threshold at 0 K of dissociative ionisation, in eV", "methods_and_checks": ["A threshold is the least energy that an electron has to bring for the parts at rest, with no barrier or resonance calculated, and a negative one means that the step gives out energy. Single points in PySCF, in a triple-zeta basis with diffuse functions (quadruple zeta for CCSD(T)), on ωB97X-D3(BJ) structures, with a shared spin–orbit shift and, unless the value is vertical, zero-point energy. A member may never have been made. Each ion has the lowest form that any start reached. Other isomers weren't searched for, and may lie lower. The check that follows covers only the members that are marked as within it. On 16 measured thresholds of dissociative ionisation (of halomethanes, three hydrides and three carbonyls), ωB97M-V is off by a mean of 0.25 eV (2.1%), which passes the limit of 3% that was set beforehand, as do its trends."], "members": [{"member": "e⁻ + MoCl4(PMe3)2 → MoCl4(PMe3)⁺ + PMe3 + 2 e⁻ (L = PMe3, trimethylphosphine)", "ωB97M-V": 9.51, "PBE0-D3(BJ)": 9.35, "r²SCAN-D4": 9.07, "B2GP-PLYP-D3(BJ)": 9.29}, {"member": "e⁻ + MoCl4(NCMe)2 → MoCl4(NCMe)⁺ + MeCN + 2 e⁻ (L = NCMe, acetonitrile)", "ωB97M-V": 8.74, "PBE0-D3(BJ)": 8.59, "r²SCAN-D4": 8.42, "B2GP-PLYP-D3(BJ)": 8.43}, {"member": "e⁻ + MoCl4(thf)2 → MoCl4(thf)⁺ + THF + 2 e⁻ (L = thf, tetrahydrofuran)", "note": "ωB97M-V lies 0.33 eV outside the other functionals' range for this value, so the main value is unsure. In smaller compounds of transition metals where it did so, CCSD(T) usually lay towards the others.", "ωB97M-V": 9.0, "PBE0-D3(BJ)": 8.66, "r²SCAN-D4": 8.42, "B2GP-PLYP-D3(BJ)": 8.62}], "agreement": {"margin": 0.05, "all methods": {"on_each_member's_sign": {"agree": 3, "disagree": 0}, "on_each_pair's_order": {"agree": 2, "disagree": 0, "too_close_to_tell": 1}}, "PBE0-D3(BJ) against ωB97M-V": {"on_each_member's_sign": {"agree": 3, "disagree": 0}, "on_each_pair's_order": {"agree": 3, "disagree": 0}, "mean_difference": -0.217, "mean_absolute_difference_as_percent_of_the_mean_size": 2.4, "mean_absolute_difference_in_changes_between_members_as_percent_of_their_mean_size": 24.7}, "r²SCAN-D4 against ωB97M-V": {"on_each_member's_sign": {"agree": 3, "disagree": 0}, "on_each_pair's_order": {"agree": 2, "disagree": 0, "too_close_to_tell": 1}, "mean_difference": -0.447, "mean_absolute_difference_as_percent_of_the_mean_size": 4.9, "mean_absolute_difference_in_changes_between_members_as_percent_of_their_mean_size": 33.8}, "B2GP-PLYP-D3(BJ) against ωB97M-V": {"on_each_member's_sign": {"agree": 3, "disagree": 0}, "on_each_pair's_order": {"agree": 3, "disagree": 0}, "mean_difference": -0.303, "mean_absolute_difference_as_percent_of_the_mean_size": 3.3, "mean_absolute_difference_in_changes_between_members_as_percent_of_their_mean_size": 20.8}}}, {"quantity": "the threshold at 0 K of dissociative attachment, with the electron on what remains, in eV", "methods_and_checks": ["A threshold is the least energy that an electron has to bring for the parts at rest, with no barrier or resonance calculated, and a negative one means that the step gives out energy. Single points in PySCF, in a triple-zeta basis with diffuse functions (quadruple zeta for CCSD(T)), on ωB97X-D3(BJ) structures, with a shared spin–orbit shift and, unless the value is vertical, zero-point energy. A member may never have been made. Each ion has the lowest form that any start reached. Other isomers weren't searched for, and may lie lower. Thresholds of attachment aren't checked against measurements."], "members": [{"member": "e⁻ + MoCl4(PMe3)2 → MoCl4(PMe3)⁻ + PMe3 (L = PMe3, trimethylphosphine)", "ωB97M-V": -1.49, "PBE0-D3(BJ)": -1.17, "r²SCAN-D4": -1.19, "B2GP-PLYP-D3(BJ)": -1.06}, {"member": "e⁻ + MoCl4(NCMe)2 → MoCl4(NCMe)⁻ + MeCN (L = NCMe, acetonitrile)", "ωB97M-V": -2.07, "PBE0-D3(BJ)": -1.81, "r²SCAN-D4": -1.68, "B2GP-PLYP-D3(BJ)": -1.76}, {"member": "e⁻ + MoCl4(thf)2 → MoCl4(thf)⁻ + THF (L = thf, tetrahydrofuran)", "ωB97M-V": -1.95, "PBE0-D3(BJ)": -1.79, "r²SCAN-D4": -1.65, "B2GP-PLYP-D3(BJ)": -1.63}], "agreement": {"margin": 0.05, "all methods": {"on_each_member's_sign": {"agree": 3, "disagree": 0}, "on_each_pair's_order": {"agree": 2, "disagree": 0, "too_close_to_tell": 1}}, "PBE0-D3(BJ) against ωB97M-V": {"on_each_member's_sign": {"agree": 3, "disagree": 0}, "on_each_pair's_order": {"agree": 2, "disagree": 0, "too_close_to_tell": 1}, "mean_difference": 0.247, "mean_absolute_difference_as_percent_of_the_mean_size": 13.4, "mean_absolute_difference_in_changes_between_members_as_percent_of_their_mean_size": 27.6}, "r²SCAN-D4 against ωB97M-V": {"on_each_member's_sign": {"agree": 3, "disagree": 0}, "on_each_pair's_order": {"agree": 2, "disagree": 0, "too_close_to_tell": 1}, "mean_difference": 0.33, "mean_absolute_difference_as_percent_of_the_mean_size": 18.0, "mean_absolute_difference_in_changes_between_members_as_percent_of_their_mean_size": 15.5}, "B2GP-PLYP-D3(BJ) against ωB97M-V": {"on_each_member's_sign": {"agree": 3, "disagree": 0}, "on_each_pair's_order": {"agree": 3, "disagree": 0}, "mean_difference": 0.353, "mean_absolute_difference_as_percent_of_the_mean_size": 19.2, "mean_absolute_difference_in_changes_between_members_as_percent_of_their_mean_size": 20.7}}}]}